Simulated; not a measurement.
{"material": "amorphous SiO₂/largely crystalline HfO₂ with an oxide layer of 50% Dy and 50% Lu", "family": "dipole layers between amorphous silica and largely crystalline hafnia", "design": {"dopant": "Lu", "codopant": "Dy", "share": 50}, "added_cations_1e14_per_cm2": {"Dy": 3.63, "Lu": 3.63}, "method": "Learned potentials made this structure. NEP89 quenched the two films, and PET-MAD relaxed them, and then, with every mass set to 25 u, melted the middle of the stack at 5000 K, held it at 3200 K for 4.5 ps, cooled it to 1400 K in 9 ps and then to 100 K, and relaxed it. r²SCAN in our DFT code at 500 eV (PAW, Γ point, dipole correction) then relaxed it for up to 12 steps, towards 0.12 eV/Å. Atoms tagged 0 stayed where the potentials put them, and those tagged 2 moved as one body. The undoped stacks' and crystalline oxides' values were calculated beforehand in our DFT code, with the same PAW files. A threshold shift is the vacuum step of a blank, which is the same stack with a layer of HfO₂, less this stack's. The learned potential is poor for open 4f shells, so it melted Y in place of Dy, and only the DFT relaxation tells the two apart. There Dy is trivalent, with its 4f electrons held in the core, so their levels are left out of the gap.", "check_against_measurements": "This method missed its check: for six elements, differences between mean shifts were 0.32 V off, where 0.25 was allowed and predicting no change gives 0.44. That supports a large change's direction, and not its size. The other quantities are unchecked. Measured with Dy alone, in other stacks: about −0.25 V from a 1 nm cap, of which an unknown share reached the interface (Van Elshocht et al., Journal of Vacuum Science and Technology B 27, 209, 2009). No measured shift was compared for Lu.", "limits": "There is no silicon channel, gate metal or fixed charge, and the layer was put at the interface by hand. The potentials have no explicit long-range electrostatics. PET-MAD's energies favour large dipoles more than r²SCAN's do, so it probably exaggerates differences between layers. The slab's free faces can set its gap. The melt's height is fixed by an assumed volume for each oxide, which the added thickness mostly repeats.", "note": "This is one small glass. Its step scatters from glass to glass by 0.6 to 1.2 V, depending on the layer, so only the mean of many is a prediction. A state's shares are as our DFT code divides it among the atoms, and another division would give other shares.", "caution": "Some of these results are doubtful; see the notes after them.", "zero_of_the_shifts": "The blank only adds HfO₂ to HfO₂, which should shift nothing, yet its vacuum step lies 0.26 ± 0.05 V from that of the stack with no layer, for an unknown cause. So the zero of these shifts is unsure by about that much, and those from the blank were mostly more negative than the measured ones.", "threshold_shift_of_all_cells_V": {"mean": -0.386, "standard_error": 0.072, "cells": 128, "mean_from_the_stack_with_no_layer": -0.121}, "r2SCAN": {"vacuum_step_hafnia_less_silica_eV": -1.354, "slab_gap_eV": 4.496, "highest_filled_state_shares": {"Si": 0.0, "O": 0.95, "Hf": 0.04, "Dy": 0.0, "Lu": 0.0}, "lowest_empty_state_shares": {"Si": 0.03, "O": 0.6, "Hf": 0.27, "Dy": 0.04, "Lu": 0.05}, "threshold_shift_V": -0.951, "largest_force_left_eV_per_angstrom": 0.114, "dopants": {"Dy": {"effective_coordination_number": 5.3, "oxygen_bond_angstrom": 2.262, "share_of_its_oxygens_on_Si": 0.33, "share_of_its_oxygens_on_Hf": 0.56}, "Lu": {"effective_coordination_number": 4.95, "oxygen_bond_angstrom": 2.179, "share_of_its_oxygens_on_Si": 0.63, "share_of_its_oxygens_on_Hf": 0.26}}, "Si_O_Si_bridges": 42, "oxygens_on_one_Si": 13, "O_O_bonds": 0}, "structure_from_the_learned_potentials": {"cell_angstrom": [10.5, 10.5, 29.0], "elements": "Si O Si Si Si O O Si O O Si O O O O O Si O Si O O O O Si O Si Si O O O O Si O O O Si Si Si O O O Si Si Si Si O Si O O O O O O Si O O Si O O O O O O O O O Si O O Si O O Hf Hf O O O O Hf O Hf O O O O O O O Hf O O O O Hf Hf O O O Hf Hf O O Hf Hf O O O Hf O O O O O O O Hf Hf O Hf O O O O O O O O Hf O Hf O Hf Hf O O Hf O Hf O Hf O Hf Hf O Dy Lu Dy O O O O O O O O Lu Lu Dy Dy Lu O O O O", "tags": "00010100000110000111010101100011010000111011011010101100001101001110101121222121112211121121222212212221221122112221221111221112121121122122111111111111111111111111", "positions_angstrom": [[4.517, 4.554, 6.074], [3.075, 4.313, 6.767], [4.161, 9.939, 6.091], [8.417, 7.648, 12.183], [8.043, 7.101, 6.157], [4.211, 0.734, 10.133], [4.951, 3.144, 5.418], [3.866, 0.668, 8.572], [1.1, 3.578, 8.434], [8.564, 9.489, 8.523], [5.426, 1.963, 6.434], [9.625, 0.33, 10.683], [0.4, 9.987, 12.954], [9.339, 2.092, 8.162], [1.422, 2.11, 6.327], [8.844, 5.83, 5.56], [1.598, 0.598, 6.907], [0.064, 0.023, 20.057], [3.316, 0.484, 11.452], [5.31, 7.555, 11.58], [9.036, 8.365, 6.219], [5.366, 4.873, 11.724], [6.899, 2.22, 7.0], [4.83, 4.625, 13.215], [2.257, 0.732, 8.386], [6.08, 6.202, 11.126], [9.366, 9.368, 9.944], [7.51, 6.721, 7.654], [4.508, 1.939, 7.788], [8.569, 0.456, 6.265], [0.082, 4.624, 12.496], [10.336, 5.878, 13.442], [5.689, 4.797, 7.181], [6.994, 7.879, 16.214], [2.621, 10.382, 5.872], [6.006, 6.187, 7.953], [9.541, 4.578, 6.276], [8.461, 1.982, 6.781], [3.046, 7.38, 12.972], [5.9, 6.067, 9.541], [7.579, 6.309, 11.743], [9.264, 9.726, 7.055], [2.007, 2.3, 16.558], [3.027, 6.115, 14.056], [1.624, 3.633, 6.881], [1.726, 0.438, 11.046], [0.28, 0.646, 11.77], [5.227, 0.574, 5.62], [5.057, 9.046, 13.872], [0.638, 4.596, 6.016], [8.321, 3.189, 12.828], [5.017, 7.252, 7.232], [8.32, 8.569, 10.87], [4.4, 8.337, 12.641], [9.304, 4.631, 7.909], [4.519, 5.859, 5.083], [5.155, 7.275, 5.606], [0.322, 10.137, 7.1], [3.165, 4.633, 13.351], [3.45, 9.347, 11.728], [6.736, 7.377, 5.222], [10.058, 7.172, 12.401], [4.384, 8.617, 5.185], [4.37, 9.854, 7.731], [9.132, 5.81, 14.436], [9.674, 3.486, 10.372], [9.672, 3.359, 12.012], [8.979, 3.137, 5.759], [0.294, 8.612, 9.997], [10.008, 3.449, 8.794], [3.656, 1.353, 12.698], [5.47, 3.383, 13.956], [3.62, 2.864, 22.397], [1.824, 6.209, 19.841], [8.863, 1.453, 21.912], [3.622, 1.492, 23.871], [1.872, 3.982, 22.095], [3.631, 5.241, 20.069], [0.121, 2.867, 22.392], [8.676, 2.568, 18.169], [5.4, 1.132, 19.773], [1.846, 10.024, 18.323], [5.368, 1.453, 21.911], [3.618, 6.752, 23.842], [0.199, 2.567, 19.974], [7.116, 2.604, 20.24], [7.146, 0.103, 19.893], [1.875, 9.239, 22.083], [5.295, 6.41, 19.802], [8.983, 7.62, 18.202], [7.12, 4.312, 23.915], [8.696, 5.05, 18.254], [3.617, 4.31, 23.917], [0.123, 8.122, 22.363], [5.368, 5.46, 23.481], [8.868, 3.979, 22.1], [7.069, 4.588, 16.287], [3.626, 9.548, 23.901], [8.873, 0.197, 23.489], [1.308, 6.915, 16.38], [5.368, 3.98, 22.105], [0.122, 4.312, 23.91], [7.123, 8.118, 22.367], [3.672, 3.703, 18.577], [0.119, 6.752, 23.835], [5.366, 6.707, 21.889], [3.615, 2.565, 20.264], [8.792, 6.417, 19.824], [5.377, 9.236, 22.086], [1.872, 6.712, 21.885], [9.022, 10.283, 18.067], [5.977, 1.046, 15.132], [7.117, 1.494, 23.872], [0.124, 9.55, 23.901], [0.122, 1.493, 23.862], [8.844, 1.202, 19.684], [3.624, 8.119, 22.365], [7.117, 6.752, 23.844], [7.016, 3.813, 18.496], [3.6, 7.803, 20.271], [8.607, 0.67, 14.924], [2.125, 1.053, 15.514], [8.864, 6.708, 21.886], [7.127, 9.549, 23.906], [6.993, 5.266, 19.969], [1.886, 4.659, 18.375], [1.952, 7.471, 18.199], [1.872, 5.46, 23.474], [0.317, 8.637, 16.249], [7.117, 2.866, 22.398], [0.141, 7.812, 20.212], [0.043, 9.064, 18.573], [8.87, 5.46, 23.476], [3.182, 6.532, 15.66], [7.069, 7.785, 20.172], [5.375, 0.198, 23.49], [1.876, 1.456, 21.91], [10.408, 3.899, 18.295], [8.872, 9.237, 22.084], [1.876, 0.198, 23.487], [3.615, 0.012, 20.156], [1.837, 1.059, 19.846], [3.612, 9.085, 18.717], [2.384, 2.017, 18.138], [0.072, 0.089, 15.16], [6.929, 9.626, 14.791], [5.392, 6.284, 16.281], [4.93, 6.033, 14.071], [1.266, 6.256, 14.213], [0.132, 2.08, 12.428], [0.074, 5.539, 16.77], [3.287, 3.267, 16.238], [5.408, 2.496, 18.271], [0.462, 2.75, 16.609], [5.181, 10.219, 18.194], [1.329, 8.454, 11.756], [8.547, 6.223, 16.382], [7.471, 2.644, 14.76], [7.092, 9.021, 18.317], [4.142, 1.807, 14.663], [7.992, 8.443, 13.467], [0.023, 5.279, 19.955], [5.055, 7.609, 18.137], [5.214, 5.036, 18.117]]}, "structure_after_r2SCAN": {"cell_angstrom": [10.5, 10.5, 29.0], "elements": "Si O Si Si Si O O Si O O Si O O O O O Si O Si O O O O Si O Si Si O O O O Si O O O Si Si Si O O O Si Si Si Si O Si O O O O O O Si O O Si O O O O O O O O O Si O O Si O O Hf Hf O O O O Hf O Hf O O O O O O O Hf O O O O Hf Hf O O O Hf Hf O O Hf Hf O O O Hf O O O O O O O Hf Hf O Hf O O O O O O O O Hf O Hf O Hf Hf O O Hf O Hf O Hf O Hf Hf O Dy Lu Dy O O O O O O O O Lu Lu Dy Dy Lu O O O O", "tags": "00010100000110000111010101100011010000111011011010101100001101001110101121222121112211121121222212212221221122112221221111221112121121122122111111111111111111111111", "positions_angstrom": [[4.517, 4.554, 6.074], [3.075, 4.313, 6.767], [4.161, 9.939, 6.091], [8.28, 7.593, 12.162], [8.043, 7.101, 6.157], [4.166, 0.685, 10.146], [4.951, 3.144, 5.418], [3.866, 0.668, 8.572], [1.1, 3.578, 8.434], [8.564, 9.489, 8.523], [5.426, 1.963, 6.434], [9.523, 0.258, 10.705], [0.318, 9.896, 12.927], [9.339, 2.092, 8.162], [1.422, 2.11, 6.327], [8.844, 5.83, 5.56], [1.598, 0.598, 6.907], [-0.288, -0.259, 20.027], [3.208, 0.395, 11.419], [5.156, 7.453, 11.566], [9.036, 8.365, 6.219], [5.227, 4.786, 11.7], [6.899, 2.22, 7.0], [4.638, 4.499, 13.17], [2.257, 0.732, 8.386], [5.959, 6.116, 11.129], [9.277, 9.307, 9.962], [7.51, 6.721, 7.654], [4.508, 1.939, 7.788], [8.569, 0.456, 6.265], [-0.07, 4.53, 12.508], [10.156, 5.802, 13.407], [5.689, 4.797, 7.181], [6.709, 7.678, 16.182], [2.621, 10.382, 5.872], [6.006, 6.187, 7.953], [9.541, 4.578, 6.276], [8.461, 1.982, 6.781], [2.892, 7.29, 12.962], [5.864, 6.027, 9.533], [7.445, 6.24, 11.766], [9.264, 9.726, 7.055], [1.71, 2.092, 16.516], [2.856, 6.0, 14.028], [1.624, 3.633, 6.881], [1.627, 0.4, 10.996], [0.2, 0.573, 11.761], [5.227, 0.574, 5.62], [4.877, 8.947, 13.853], [0.638, 4.596, 6.016], [8.189, 3.065, 12.777], [5.017, 7.252, 7.232], [8.191, 8.503, 10.84], [4.24, 8.241, 12.612], [9.304, 4.631, 7.909], [4.519, 5.859, 5.083], [5.155, 7.275, 5.606], [0.322, 10.137, 7.1], [2.972, 4.535, 13.267], [3.317, 9.251, 11.673], [6.736, 7.377, 5.222], [9.909, 7.094, 12.365], [4.384, 8.617, 5.185], [4.37, 9.854, 7.731], [8.957, 5.777, 14.408], [9.637, 3.441, 10.36], [9.555, 3.258, 11.995], [8.979, 3.137, 5.759], [0.185, 8.526, 9.997], [10.008, 3.449, 8.794], [3.523, 1.222, 12.7], [5.257, 3.246, 13.915], [3.258, 2.554, 22.364], [1.493, 5.929, 19.807], [8.501, 1.143, 21.879], [3.26, 1.182, 23.839], [1.511, 3.672, 22.062], [3.304, 4.956, 20.04], [-0.241, 2.558, 22.36], [8.345, 2.301, 18.134], [5.036, 0.85, 19.737], [1.493, 9.759, 18.283], [5.007, 1.144, 21.878], [3.256, 6.442, 23.81], [-0.147, 2.282, 19.931], [6.77, 2.322, 20.201], [6.785, -0.172, 19.872], [1.513, 8.929, 22.05], [4.964, 6.128, 19.774], [8.638, 7.36, 18.179], [6.759, 4.003, 23.883], [8.37, 4.786, 18.217], [3.255, 4.0, 23.885], [-0.238, 7.812, 22.331], [5.007, 5.15, 23.448], [8.507, 3.669, 22.068], [6.802, 4.394, 16.211], [3.264, 9.238, 23.869], [8.511, -0.112, 23.456], [1.026, 6.699, 16.326], [5.006, 3.67, 22.073], [-0.239, 4.002, 23.877], [6.761, 7.809, 22.335], [3.346, 3.444, 18.553], [-0.242, 6.442, 23.802], [5.004, 6.397, 21.856], [3.258, 2.271, 20.226], [8.459, 6.134, 19.794], [5.016, 8.927, 22.053], [1.511, 6.402, 21.852], [8.655, 10.014, 18.048], [5.793, 0.923, 15.146], [6.756, 1.184, 23.84], [-0.237, 9.24, 23.869], [-0.24, 1.183, 23.83], [8.491, 0.923, 19.647], [3.263, 7.81, 22.332], [6.756, 6.442, 23.811], [6.691, 3.54, 18.473], [3.244, 7.507, 20.235], [8.407, 0.527, 14.874], [1.88, 0.862, 15.46], [8.503, 6.398, 21.853], [6.765, 9.239, 23.874], [6.662, 4.979, 19.943], [1.55, 4.378, 18.379], [1.639, 7.2, 18.161], [1.51, 5.15, 23.441], [0.008, 8.407, 16.218], [6.756, 2.556, 22.366], [-0.204, 7.529, 20.172], [-0.317, 8.804, 18.546], [8.508, 5.15, 23.443], [2.952, 6.364, 15.647], [6.719, 7.495, 20.147], [5.014, -0.112, 23.457], [1.514, 1.146, 21.877], [10.077, 3.637, 18.269], [8.511, 8.927, 22.051], [1.514, -0.112, 23.455], [3.252, -0.283, 20.132], [1.488, 0.785, 19.802], [3.254, 8.808, 18.694], [2.062, 1.753, 18.088], [-0.146, -0.125, 15.116], [6.732, 9.482, 14.809], [5.134, 6.064, 16.28], [4.725, 5.898, 14.05], [1.089, 6.163, 14.167], [0.038, 2.002, 12.423], [-0.195, 5.327, 16.762], [2.983, 3.086, 16.239], [5.071, 2.229, 18.248], [0.157, 2.519, 16.558], [4.818, 9.956, 18.166], [1.205, 8.335, 11.739], [8.277, 6.021, 16.361], [7.29, 2.502, 14.71], [6.732, 8.75, 18.316], [3.944, 1.67, 14.68], [7.87, 8.398, 13.447], [-0.318, 4.998, 19.93], [4.744, 7.35, 18.121], [4.904, 4.77, 18.081]]}, "notes_on_the_results": {"known_limit": "Where our DFT code holds a lanthanide's 4f shell in the core, it uses pslibrary's PAW files with an added f projector. That projector was set by agreement with VASP, so a repeat in VASP isn't wholly independent. "}, "run_times": ["melt and quench of 2 cells with the learned potential PET-MAD, 64 runs (164 atoms): 3,044 to 5,144 s each on 4 vCPUs (AMD EPYC).", "r²SCAN relaxation in our DFT code, 128 runs (164 atoms): 127 to 1,263 s each on 16 vCPUs (AMD EPYC, Intel Xeon).", "HSE06 single point in our DFT code, 4 runs (164 atoms): 567 to 900 s each on 16 vCPUs (AMD EPYC)."]}